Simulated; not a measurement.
{"series": "A radical breaks one of a surface atom's bonds (the etchant: H; the surface: Si₀.₅Ge₀.₅(100)-(2×1), with one H on each dimer atom; the site: 3; the atom's end groups: H; the atom's bonds to the solid: 3; the atom that the radical attacks: the reacting one; the kind of bond: one to the solid)", "what_changes": "the bond", "about": "These values are gathered from the members' own records, and the series may have further members that aren't given here. A pair of members is compared in the methods that have both. The methods disagree on it if two put it in opposite orders, each by more than any stated margin, and it's otherwise too close to tell if one is within that margin. Signs are counted likewise. A percentage is null where the mean size is within the margin. Agreement between methods doesn't show that they're right.", "quantities": [{"quantity": "the largest rise on the whole way from the reactants to the products, any desorption included, in eV", "methods_and_checks": [{"for": ["to *Si (a back bond)"], "about": "Plane-wave PAW DFT on slabs in the DFT code, with no zero-point terms. A learned potential proposed the structures, r²SCAN+rVV10 converged them, and any other method is a single point on those. For five abstractions of H from silanes and germane by H or Br atoms in the gas, whose measured activation energies are 0.03 to 0.22 eV, r²SCAN+rVV10 and HSE06-D3(BJ) gave no barrier, and CCSD(T) on r²SCAN+rVV10's paths was 67% too low, so all missed our mark. The highest step of one atom's removal didn't predict the measured activation energies of eight whole etches of Si and SiO₂, and missed our mark. Three of those, all by halogens or their atoms, had a stage for which no path to a stable product was found, and the other five were off by 0.8 eV on average (about 80%). RPBE has no dispersion term, so can put a state that dispersion binds, as it does a large adsorbed molecule, far too high. The methods' agreement is therefore also counted without it. A value “on a cluster” is a hybrid's on the slab, corrected to the named method on a cluster that is cut from it, and so isn't independent of that hybrid's."}, {"for": ["to *SiH (a dimer bond)"], "about": "Plane-wave PAW DFT on slabs in the DFT code, with no zero-point terms. A learned potential proposed the structures, r²SCAN+rVV10 converged them, and any other method is a single point on those. For five abstractions of H from silanes and germane by H or Br atoms in the gas, whose measured activation energies are 0.03 to 0.22 eV, r²SCAN+rVV10 and HSE06-D3(BJ) gave no barrier, and CCSD(T) on r²SCAN+rVV10's paths was 67% too low, so all missed our mark. The highest step of one atom's removal didn't predict the measured activation energies of eight whole etches of Si and SiO₂, and missed our mark. Three of those, all by halogens or their atoms, had a stage for which no path to a stable product was found, and the other five were off by 0.8 eV on average (about 80%). RPBE has no dispersion term, so can put a state that dispersion binds, as it does a large adsorbed molecule, far too high. The methods' agreement is therefore also counted without it."}], "members": [{"member": "to *Si (a back bond)", "note": "No saddle was found. Its own record lists a doubt. A search for the etchant's first reaction there has a record of its own. Its path was found by leading the etchant in along one line, and a free one may react elsewhere first.", "r²SCAN+rVV10": 0.0}, {"member": "to *SiH (a dimer bond)", "note": "No saddle was found. Its own record lists a doubt. A search for the etchant's first reaction there has a record of its own. Its path was found by leading the etchant in along one line, and a free one may react elsewhere first.", "r²SCAN+rVV10": 0.0}]}, {"quantity": "the reaction energy, in eV", "methods_and_checks": [{"for": ["to *Si (a back bond)"], "about": "Plane-wave PAW DFT on slabs in the DFT code, with no zero-point terms. A learned potential proposed the structures, r²SCAN+rVV10 converged them, and any other method is a single point on those. For five abstractions of H from silanes and germane by H or Br atoms in the gas, whose measured activation energies are 0.03 to 0.22 eV, r²SCAN+rVV10 and HSE06-D3(BJ) gave no barrier, and CCSD(T) on r²SCAN+rVV10's paths was 67% too low, so all missed our mark. The highest step of one atom's removal didn't predict the measured activation energies of eight whole etches of Si and SiO₂, and missed our mark. Three of those, all by halogens or their atoms, had a stage for which no path to a stable product was found, and the other five were off by 0.8 eV on average (about 80%). RPBE has no dispersion term, so can put a state that dispersion binds, as it does a large adsorbed molecule, far too high. The methods' agreement is therefore also counted without it. A value “on a cluster” is a hybrid's on the slab, corrected to the named method on a cluster that is cut from it, and so isn't independent of that hybrid's."}, {"for": ["to *SiH (a dimer bond)"], "about": "Plane-wave PAW DFT on slabs in the DFT code, with no zero-point terms. A learned potential proposed the structures, r²SCAN+rVV10 converged them, and any other method is a single point on those. For five abstractions of H from silanes and germane by H or Br atoms in the gas, whose measured activation energies are 0.03 to 0.22 eV, r²SCAN+rVV10 and HSE06-D3(BJ) gave no barrier, and CCSD(T) on r²SCAN+rVV10's paths was 67% too low, so all missed our mark. The highest step of one atom's removal didn't predict the measured activation energies of eight whole etches of Si and SiO₂, and missed our mark. Three of those, all by halogens or their atoms, had a stage for which no path to a stable product was found, and the other five were off by 0.8 eV on average (about 80%). RPBE has no dispersion term, so can put a state that dispersion binds, as it does a large adsorbed molecule, far too high. The methods' agreement is therefore also counted without it."}], "members": [{"member": "to *Si (a back bond)", "note": "Its own record lists a doubt. A search for the etchant's first reaction there has a record of its own.", "r²SCAN+rVV10": -0.89, "CCSD(T) on a cluster": -0.78, "HSE06-D3(BJ)": -0.82, "rev-vdW-DF2": -0.98, "RPBE": -0.78, "ωB97M-V on a cluster": -0.83}, {"member": "to *SiH (a dimer bond)", "note": "Its own record lists a doubt. A search for the etchant's first reaction there has a record of its own.", "r²SCAN+rVV10": -1.15, "HSE06-D3(BJ)": -1.09, "rev-vdW-DF2": -1.2, "RPBE": -0.94, "ωB97M-V": -1.07}], "agreement": {"margin": 0.03, "all methods but CCSD(T) on a cluster and RPBE and ωB97M-V on a cluster": {"on_each_member's_sign": {"agree": 2, "disagree": 0}, "on_each_pair's_order": {"agree": 1, "disagree": 0}}, "all methods": {"on_each_member's_sign": {"agree": 2, "disagree": 0}, "on_each_pair's_order": {"agree": 1, "disagree": 0}}, "HSE06-D3(BJ) against r²SCAN+rVV10": {"on_each_member's_sign": {"agree": 2, "disagree": 0}, "on_each_pair's_order": {"agree": 1, "disagree": 0}, "mean_difference": 0.065, "mean_absolute_difference_as_percent_of_the_mean_size": 6.4, "mean_absolute_difference_in_changes_between_members_as_percent_of_their_mean_size": 3.8}, "rev-vdW-DF2 against r²SCAN+rVV10": {"on_each_member's_sign": {"agree": 2, "disagree": 0}, "on_each_pair's_order": {"agree": 1, "disagree": 0}, "mean_difference": -0.07, "mean_absolute_difference_as_percent_of_the_mean_size": 6.9, "mean_absolute_difference_in_changes_between_members_as_percent_of_their_mean_size": 15.4}, "RPBE against r²SCAN+rVV10": {"on_each_member's_sign": {"agree": 2, "disagree": 0}, "on_each_pair's_order": {"agree": 1, "disagree": 0}, "mean_difference": 0.16, "mean_absolute_difference_as_percent_of_the_mean_size": 15.7, "mean_absolute_difference_in_changes_between_members_as_percent_of_their_mean_size": 38.5}}}]}